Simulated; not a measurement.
{"title": "Selective deposition: MoCl₅ [molybdenum pentachloride] on a layer of the inhibitor APTES [(3-aminopropyl)triethoxysilane] on bare W(110)", "layer": {"each_molecule_binds_by": "APTES → SiC₇H₁₈NO₂* + C₂H₅O*", "molecules_in_the_full_cell": 2, "molecules_per_nm2": 1.3, "note": "The layer is taken as given here, whether or not it would form and last at a process's temperature."}, "notation": "A star marks what is bound to the surface, and an inhibitor's group is written as its formula in square brackets.", "series": [{"series": "Selective deposition: MoCl₅ [molybdenum pentachloride] on a layer of APTES [(3-aminopropyl)triethoxysilane] on each surface", "what_changes": "the surface"}, {"series": "Selective deposition: each precursor on a layer of APTES [(3-aminopropyl)triethoxysilane] on bare W(110)", "what_changes": "the precursor"}, {"series": "Selective deposition: MoCl₅ [molybdenum pentachloride] on a layer of each inhibitor on bare W(110)", "what_changes": "the inhibitor"}], "method": {"slab": "The slab was cut from the bulk crystal, with 4 atomic layers. The lowest 2 are held at the bulk's places. Its pattern was then repeated in a wider cell. Learned potentials proposed the layer's packing. For this record DFT relaxed all but the 42 held atoms of the slab's 158 (W₈₄Si₂C₁₈H₄₆N₂O₆), in a periodic cell of 12.94 by 12.94 Å at 118° (1.48 nm²) that is 27.5 Å high. Those atoms and that height are the full layer's.", "dft": "Plane-wave PAW DFT, with a cutoff of 540 eV (around which the plane waves fade out), a 2×2 mesh of k-points shifted from Γ by 0.5 and 0.5 of a step, Gaussian smearing of 0.2 eV and a dipole correction. Each gas is one molecule in a box, at the same cutoff. Structures were converged on r²SCAN+rVV10's own forces, to 0.05 eV/Å, or at worst 0.1, unless a doubt says otherwise, by our optimiser, in which a learned potential only chooses the next point. Each energy is then a single point with a search for lower electronic states, magnetic ones included. The values in optB88-vdW and rev-vdW-DF2 are such single points on r²SCAN+rVV10's structures, and not those methods' own minima or saddles.", "search": "The structures were proposed by the potential PET-MAD (PET-MAD-S 1.6, learned from r²SCAN without spin), with D3(BJ) added. For binding, the whole precursor was dropped on the layer from up to 32 starts, and the lowest were briefly annealed with the layer. A reaction's own start counts as bound too, unless the potential's way in to it has a hump that would hinder it. A lower start behind such a hump is noted, or listed as a reaction if it binds by over 1.8 eV. Each search's energies count from the lowest, in DFT, of a few forms of the layer alone, among them any lower one that it had itself made. These reactions were searched, unless a note says otherwise: the sort that is fastest on the clean face and up to two others, at the roomiest places that the layer leaves, and the likeliest of a few sorts of attack on the inhibitor. For each, the precursor was lowered into the layer from up to 32 starts, held with its bonds half made, and annealed. The lowest structures were climbed to saddles, or scanned along those bonds. Where the top was low, the precursor was also drawn back out by stages, to look for a higher point on its way in. DFT then converged the best path's top and its products, but didn't follow the path between them. A saddle has a negative curvature in DFT along the reacting bonds, and may have soft unstable motions besides. Where none was reached, the top is a structure that springs held, without the springs' energy, which can lie above or below the true saddle. Where the way in has a top too, the values are for the one whose free energy at 500 K is estimated to be higher, and each rate takes whichever is higher by its own method and temperature. A second learned potential also annealed some of the best structures, and its structure is used where DFT found that clearly lower. A lower pose or path, or another reaction altogether, may exist.", "warnings": "The optimiser's points go through the program's interface for dynamics, which can warn of a trajectory's energy whenever the search jumps to an unrelated structure. A real change of electronic state at a given structure shows against its single point, and is then listed as a doubt.", "states": "All of these are r²SCAN+rVV10's, unless a key names another method. An atom's number is its place in the cell, and a bonded neighbour is any atom within about 1.3 times the sum of the covalent radii, which at a saddle can be a mere contact. Energies count from the surface before the step, with any arriving gas far away. Atoms' moments are Hirshfeld's. The dipole is the whole cell's, and is positive where its positive end is on top. The room above a site is the mean distance to the inhibitors' nearest heavy atom from points 1.5, 3 and 4.5 Å above it, each counted up to 6 Å. Positions are those of the precursor and the atoms that hold it, with the vacuum along +z.", "rates": "Rates are by transition-state theory, from each named method's energies on r²SCAN+rVV10's structures, with a value for each temperature. The spread is the range of the methods' logarithms. rev-vdW-DF2 and optB88-vdW are close kin, so their agreement shows little. Gases are ideal, with their translation, rigid rotation, symmetry number and spin. Vibrations from the clean face are r²SCAN+rVV10's harmonic ones for the same sort of state without the inhibitor, so they leave out any entropy that crowding takes. Estimated vibrations come from a rule of ours, which turns a gas's rigid motions into soft vibrations and is fitted to calculated ones, so their prefactors are only typical ones. On 919 calculated states, most of them outside that fit, it misses the free energy's thermal part by 12% on average (about 13-fold in a rate at 280 °C), and by far more with bulky ligands, so it's shifted to match a like calculated state where there is one. Every site is taken to cover 0.2 nm², to match the calculated one, to ignore its neighbours and to trap each molecule that strikes it while it's empty. Desorption follows from that by detailed balance. “At once” marks a constant over kT/h, about 10¹³ s⁻¹, where this theory fails and no spread is given. A reaction's rate is how fast an unreacted site is converted for good, if that were its only reaction. A product can fall back until its by-product leaves, or until a further step uses it up, which is assumed to take a second. Only the time that a site spends unreacted is counted, so a rate can exceed that step's. A reaction with no barrier, whose product lies below the bound molecule, is taken straight from the gas, with no wait as that molecule, so its rate is an upper limit. The rate includes the wait for a molecule, so it can't exceed the collisions, and methods that all reach that limit may still differ on the barrier. Tunnelling, other conformers and a weakly bound molecule's free gliding are left out, so the spread isn't the whole error. These are single steps on an ideal face, and not rates of growth."}, "known_errors": ["This method's transition states missed our check against measurements: r²SCAN+rVV10 put 18 of 19, mostly of small molecules on silicon and metals, lower against the gas than experiments do, and was off by 0.38 eV on average (76% of their mean size, or 3.7 decades in a rate at 250 °C), and rev-vdW-DF2 by 0.30 eV (59%). A second check judged r²SCAN+rVV10's mean errors by pass marks that we fixed beforehand. Its measurements are mostly of small molecules, and its desorptions mostly of weakly bound ones, near 200 K. The 55 free-energy barriers to desorption from metals were 22% off, mostly too high, which passes, but is no better than guessing one value for all (rev-vdW-DF2 was 30% off, mostly too low, and misses). Without Au and Ag r²SCAN+rVV10's error is 32%, which would miss. The 31 on bare oxides and graphite were 18% off, which passes (rev-vdW-DF2 was 29% off, and misses). The 20 prefactors of desorption were 1.5 decades off, mostly too high, which only just passes, but is no better than guessing one value for all. The 16 free-energy barriers to a first reaction on metals were 26% off, mostly too low, which misses (rev-vdW-DF2 was 26% off, mostly too low, and misses). The 14 free-energy barriers to a layer's decomposition on metals were 51% off, mostly too high, which misses, and is no better than guessing one value for all (rev-vdW-DF2 was 50% off, and misses). The worst was four times too high, in a perfect layer that left its fragments no free site, and 3 more layers gave no value. The 10 chances that a precursor reacts at a collision were 4.2 decades off, too high in 8, which misses, and is no better than guessing one value for all (rev-vdW-DF2 was 4.0 decades off, too high in 8, and misses). About half of those references are our estimates from the dose that saturates a face, whereas the calculation is for its best site. The 12 chances that H₂ or CH₄ reacts at a collision with a metal were 1.6 decades off, too high in 12, which passes (rev-vdW-DF2 was 1.0 decades off, too high in 10, and passes). The 43 full layers' densities were 27% off, which misses. On metals the outcome was right for 42 of 43 molecules that react on heating, and 18 of 27 that leave whole, which misses. Another 5 of its slowest cases hadn't ended. No rate was checked for a precursor of Mo, Ru or Hf, on a native oxide, or for any precursor on a layer.", "The layer is one packing in a small periodic cell, on an ideal slab, and a missing molecule repeats in every cell. A real layer has a range of gaps, and boundaries and dirt, and can spread aside to make room. A co-reactant can also change it, as by hydrolysing a silane's remaining ligands. So these numbers don't say whether a real film grows. No barrier in a layer has been checked against a measurement.", "Forty cases on layers were searched again, from another seed and with twice the effort. In r²SCAN+rVV10, 76 bound states moved by 0.06 eV on average (5% of the binding), and three were lower by 0.2 to 0.9 eV. 126 reactions' tops moved by 0.15 eV (13% of their mean distance from the gas's level): 12 were lower by 0.2 to 1.3 eV, and 14 higher by 0.2 to 1.0. So the fastest rate at 250 °C moved over a hundredfold on 17 of 75 faces. Both searches share their potentials and their rules for sites, and can miss the same path.", "Outside the rates, energies are electronic ones, extrapolated to no smearing, with no zero-point, thermal or entropy terms and no spin–orbit coupling. They hold for this slab and coverage, and the slab's size wasn't varied for this case.", "These are calculated steps on ideal slabs, and no forecast of whether or where a film grows, even where the methods agree. A rule that we built on such steps called 22 of 50 published cases of selective deposition rightly (44%), where always saying “no selectivity” gets 25."], "on_the_full_layer": {"the_layer_alone": {"room_above_the_roomiest_site_Å": 2.3, "work_function_eV": 2.38, "dipole_e_Å": 2.19}, "binding": {"doubts": ["Some of these results are doubtful; see the notes after them."], "value": {"quantity": "adsorption energy of the whole precursor, which is negative where it binds", "eV": {"r²SCAN+rVV10": -2.74, "optB88-vdW": -2.5, "rev-vdW-DF2": -2.22}, "agreement": "The slab's 3 methods with dispersion agree on the sign, and span 0.52 eV, or 19% of r²SCAN+rVV10's value."}, "held_by": "the charge that it has traded with the surface, with no bond or hydrogen bond, going by distances", "shortest_distances_Å": {"its Mo to an inhibitor's H": 3.02}, "height_of_its_Mo_above_the_undisturbed_layer's_highest_heavy_atom_Å": 0.9, "bader_charge_of_the_bound_molecule_e": -0.9, "notes_on_the_results": {"doubts": ["The bound precursor is partly or wholly an ion, with no bond to the face or the layer. Such ions repel, so this binding holds only for about one to a cell, and doesn't show that they would fill the sites. No hybrid checked that transfer of charge, which semilocal functionals tend to overstate.", "The search met a form of the layer that lies 0.22 eV below the one that it was given, and its energies count from that."]}}, "reactions": [{"sort": "scission of its Mo–Cl bond", "equation": "MoCl₅ → MoCl₄* + Cl*, where the product has changes beyond this equation (1 more Cl parted from the Mo)"}], "not_searched": ["No further reaction was searched, since in the learned potential the precursor reacts freely with the face itself."], "rates": {"celsius": [250, 400, 550], "gas_pressure_Pa": 10, "log10_collisions_with_a_site_per_second": [4.1, 4.1, 4.0], "the_whole_molecule": {"vibrations": "estimated", "entropy_of_adsorption_J_per_mol_K_at_400_C_and_1_bar": -172, "desorption": {"log10_prefactor_per_second_at_400_C": 16.8, "arrhenius_activation_energy_eV_at_400_C": {"r²SCAN+rVV10": 2.59, "rev-vdW-DF2": 2.07, "optB88-vdW": 2.36}, "log10_rate_constant_per_second": {"r²SCAN+rVV10": [-8.1, -2.5, 1.0], "rev-vdW-DF2": [-3.2, 1.3, 4.1], "optB88-vdW": [-5.9, -0.8, 2.4], "spread": [4.9, 3.8, 3.1]}}, "log10_share_of_sites_taken_if_it_did_not_react": {"r²SCAN+rVV10": [0.0, 0.0, 0.0], "rev-vdW-DF2": [0.0, 0.0, -0.4], "optB88-vdW": [0.0, 0.0, 0.0], "spread": [0.0, 0.0, 0.4]}}, "reactions": [{"equation": "MoCl₅ → MoCl₄* + Cl*, where the product has changes beyond this equation (1 more Cl parted from the Mo)"}]}}, "on_the_layer_with_one_molecule_missing": {"the_layer_alone": {"room_above_the_roomiest_site_Å": 4.9, "work_function_eV": 3.13, "dipole_e_Å": 1.57}, "binding": {"value": {"quantity": "adsorption energy of the whole precursor, which is negative where it binds", "eV": {"r²SCAN+rVV10": -7.13, "optB88-vdW": -6.51, "rev-vdW-DF2": -6.55}, "agreement": "The slab's 3 methods with dispersion agree on the sign, and span 0.62 eV, or 9% of r²SCAN+rVV10's value."}, "held_by": "bonding of its Mo to the face's W and bonding of its Cl to the face's W", "shortest_distances_Å": {"its Cl to the face's W": 2.45, "its Mo to the face's W": 2.7}, "height_of_its_Mo_above_the_undisturbed_layer's_highest_heavy_atom_Å": -2.4, "bader_charge_of_the_bound_molecule_e": -1.97, "notes": ["In optB88-vdW the atoms' moments differ much from r²SCAN+rVV10's in the bound precursor.", "In rev-vdW-DF2 the atoms' moments differ much from r²SCAN+rVV10's in the bound precursor."]}, "reactions": [{"sort": "scission of its Mo–Cl bond", "equation": "MoCl₅ → MoCl₄* + Cl*, where the product has changes beyond this equation (2 more Cl parted from the Mo)", "outcome": "DFT converged a saddle, which in the learned potential leads from the whole precursor to the products. On the way in between the inhibitors, the potential found no hump that lay above both its own top of the reaction and a level 1.1 eV under the gas.", "doubts": ["Some of these results are doubtful; see the notes after them."], "values": [{"quantity": "energy of the saddle, from the layer and the gas apart", "eV": {"r²SCAN+rVV10": -7.06, "optB88-vdW": -6.41, "rev-vdW-DF2": -6.47}, "agreement": "The slab's 3 methods with dispersion agree on the sign, and span 0.65 eV, or 9% of r²SCAN+rVV10's value."}, {"quantity": "barrier, from the bound precursor to the saddle", "eV": {"r²SCAN+rVV10": 0.06, "optB88-vdW": 0.09, "rev-vdW-DF2": 0.08}, "agreement": "The slab's 3 methods with dispersion span 0.03 eV, about a value near zero."}, {"quantity": "that top less the same reaction's on the clean face, each from its own reactants apart, in its own cell and at its own best site, which needn't be the same one", "eV": {"r²SCAN+rVV10": -0.3, "optB88-vdW": -0.42, "rev-vdW-DF2": -0.33}, "agreement": "The slab's 3 methods with dispersion agree on the sign, and span 0.12 eV, or 40% of r²SCAN+rVV10's value."}, {"quantity": "reaction energy with all the products on the surface, from the layer and the gas apart", "eV": {"r²SCAN+rVV10": -7.56, "optB88-vdW": -6.81, "rev-vdW-DF2": -6.93}, "agreement": "The slab's 3 methods with dispersion agree on the sign, and span 0.75 eV, or 10% of r²SCAN+rVV10's value."}], "states": [{"state": "the reaction's top", "energy_eV": -7.06, "lengths_Å": {"Mo122–Cl125": 2.9, "Mo122–W66": 2.71, "Cl125–W67": 2.47}, "height_of_its_Mo_above_the_undisturbed_layer's_highest_heavy_atom_Å": -2.4, "bonded_neighbours_Å": {"W66": "Cl126 2.57, 10 W at 2.65 to 3.28, Mo122 2.71", "W67": "Cl125 2.47, 10 W at 2.64 to 3.19, Mo122 2.78", "Mo122": "Cl123 2.41, Cl127 2.45, Cl124 2.48, Cl126 2.52, Cl125 2.90, W66 2.71, W67 2.78, W83 2.78, W78 3.27", "Cl125": "W67 2.47, W68 2.78, W72 2.79, Mo122 2.90"}, "bader_charges_e": {"W66": 0.14, "W67": 0.2, "Mo122": 1.05, "Cl125": -0.63}, "moments_muB": {"cell": 0.75, "W66": -0.04, "W67": -0.03, "Mo122": 0.79, "Cl125": 0.0}, "work_function_eV": 3.88, "dipole_e_Å": 0.96}, {"state": "the products on the surface", "energy_eV": -7.56, "lengths_Å": {"Mo122–Cl125": 3.93, "Mo122–W66": 2.59, "Cl125–W67": 2.51}, "height_of_its_Mo_above_the_undisturbed_layer's_highest_heavy_atom_Å": -2.6, "bonded_neighbours_Å": {"W66": "Mo122 2.59, 10 W at 2.65 to 3.28, Cl126 2.67", "W67": "Cl125 2.51, 10 W at 2.65 to 3.20, Mo122 3.06", "Mo122": "Cl123 2.37, Cl127 2.53, W83 2.51, W66 2.59, W78 2.62, W67 3.06", "Cl125": "W67 2.51, W68 2.60, W72 2.62"}, "bader_charges_e": {"W66": 0.14, "W67": 0.23, "Mo122": 0.61, "Cl125": -0.66}, "work_function_eV": 3.64, "dipole_e_Å": 1.15}], "notes_on_the_results": {"doubts": ["Bonds that the equation doesn't show have changed in the products on the surface (Mo122–Cl124 and Mo122–Cl126 parted), and its energy includes that."]}}, {"sort": "the reaction of a pose as DFT relaxed it", "equation": "MoCl₅ → its products* (Mo–Cl parted)", "outcome": "A pose that the learned potential had reached from the gas, with springs keeping the precursor whole, reacted as DFT relaxed it. No barrier before that pose was searched for.", "doubts": ["Some of these results are doubtful; see the notes after them."], "values": [{"quantity": "reaction energy with all the products on the surface, from the layer and the gas apart", "eV": {"r²SCAN+rVV10": -7.4, "optB88-vdW": -6.74, "rev-vdW-DF2": -6.78}, "agreement": "The slab's 3 methods with dispersion agree on the sign, and span 0.66 eV, or 9% of r²SCAN+rVV10's value."}], "notes": ["In rev-vdW-DF2 the atoms' moments differ much from r²SCAN+rVV10's in the products on the surface."], "states": [{"state": "the products on the surface", "energy_eV": -7.4, "height_of_its_Mo_above_the_undisturbed_layer's_highest_heavy_atom_Å": -2.3, "bonded_neighbours_Å": {"Mo122": "Cl125 2.36, Cl127 2.40, Cl123 2.44, Cl126 2.50, W82 2.62, W78 2.89, W66 3.06, W77 3.14"}, "bader_charges_e": {"Mo122": 1.07}, "moments_muB": {"cell": 0.76, "Mo122": 0.85}, "work_function_eV": 3.81, "dipole_e_Å": 1.01}], "positions_Å": {"the products on the surface": "W64 2.30 3.79 12.62; W65 2.19 6.59 12.61; W66 -0.58 8.18 12.73; W77 -2.91 4.42 12.78; W78 -3.13 7.16 12.73; W82 -0.39 5.45 12.67; Mo122 -1.49 6.24 14.91; Cl123 -0.23 8.31 15.18; Cl124 1.53 5.33 14.59; Cl125 -3.42 7.57 15.15; Cl126 -3.04 4.31 15.25; Cl127 -0.72 5.63 17.11"}, "notes_on_the_results": {"doubts": ["The search moved inhibitors by up to 2.7 Å across the face, and the energies include that. No barrier to those moves was calculated, so the layer may block more than this shows."]}}], "not_searched": ["No further reaction was searched, since in the learned potential the precursor reacts freely with the face itself."], "note_on_the_rates": "The bound precursor hardly leaves at these temperatures, so its metal is taken up however slowly it then reacts.", "rates": {"celsius": [250, 400, 550], "gas_pressure_Pa": 10, "log10_collisions_with_a_site_per_second": [4.1, 4.1, 4.0], "the_whole_molecule": {"vibrations": "estimated", "entropy_of_adsorption_J_per_mol_K_at_400_C_and_1_bar": -207, "desorption": {"log10_prefactor_per_second_at_400_C": 18.7, "arrhenius_activation_energy_eV_at_400_C": {"r²SCAN+rVV10": 7.04, "rev-vdW-DF2": 6.47, "optB88-vdW": 6.43}, "log10_rate_constant_per_second": {"r²SCAN+rVV10": [-49.2, -34.1, -24.5], "rev-vdW-DF2": [-43.7, -29.7, -20.9], "optB88-vdW": [-43.3, -29.4, -20.7], "spread": [5.9, 4.7, 3.8]}}, "log10_share_of_sites_taken_if_it_did_not_react": {"r²SCAN+rVV10": [0.0, 0.0, 0.0], "rev-vdW-DF2": [0.0, 0.0, 0.0], "optB88-vdW": [0.0, 0.0, 0.0], "spread": [0.0, 0.0, 0.0]}}, "reactions": [{"equation": "MoCl₅ → MoCl₄* + Cl*, where the product has changes beyond this equation (2 more Cl parted from the Mo)", "note": "By r²SCAN+rVV10 at 550 °C its product mostly falls back, so its rate rests on the assumed further step, and would be higher if that is quicker, as when its parts move apart on the metal or one of them desorbs.", "vibrations": "from the clean face and estimated", "over_its_transition_state_from_the_bound_molecule": {"log10_prefactor_per_second_at_400_C": 13.2, "log10_rate_constant_per_second": {"r²SCAN+rVV10": [12.0, 12.3, 12.5], "rev-vdW-DF2": [11.9, 12.1, 12.4], "optB88-vdW": [11.8, 12.1, 12.3], "spread": [0.2, 0.2, 0.2]}}, "log10_rate_per_site_per_second_if_it_were_the_only_reaction": {"r²SCAN+rVV10": [4.0, 3.6, 3.2], "rev-vdW-DF2": [3.8, 3.3, 2.9], "optB88-vdW": [3.3, 2.8, 2.5], "spread": [0.7, 0.8, 0.7]}}, {"equation": "MoCl₅ → its products* (Mo–Cl parted)", "note": "No barrier was found on the path to its product, so its rate is an upper limit.", "vibrations": "estimated", "log10_chance_that_a_colliding_molecule_reacts_before_it_leaves": {"r²SCAN+rVV10": [0.0, 0.0, 0.0], "rev-vdW-DF2": [0.0, 0.0, 0.0], "optB88-vdW": [0.0, 0.0, 0.0], "spread": [0.0, 0.0, 0.0]}, "log10_rate_per_site_per_second_if_it_were_the_only_reaction": {"r²SCAN+rVV10": [4.1, 4.1, 4.0], "rev-vdW-DF2": [4.1, 4.1, 4.0], "optB88-vdW": [4.1, 4.1, 4.0], "spread": [0.0, 0.0, 0.0]}}]}}, "run_times": ["annealing of the layer with the learned potential PET-MAD and D3(BJ), 2 runs (121 to 158 atoms): 419 to 1,307 s each on 16 vCPUs (AMD EPYC).", "search for the precursor's poses on the layer with the learned potential PET-MAD and D3(BJ), 2 runs (127 to 164 atoms): 675 to 730 s each on 16 vCPUs (AMD EPYC).", "search for the precursor's reaction in the layer with the learned potential PET-MAD and D3(BJ), 2 runs (127 to 164 atoms): 2,441 to 3,577 s each on 16 vCPUs (Intel Xeon).", "r²SCAN+rVV10 relaxation of a molecule in the DFT code, with the learned potential PET-MAD choosing the steps (6 atoms): 104 s on 8 vCPUs (AMD EPYC).", "r²SCAN+rVV10 single point of a molecule in the DFT code, with a search for lower electronic states (6 atoms): 59 s on 8 vCPUs (AMD EPYC).", "r²SCAN+rVV10 relaxation, with the learned potential PET-MAD choosing the steps, 6 runs (127 to 164 atoms): 583 to 1,768 s each on 32 vCPUs (AMD EPYC, Intel Xeon).", "anneals by molecular dynamics, and relaxations with a learned potential, and not DFT, 4 runs (127 to 164 atoms): 137 to 172 s each on one shared H100.", "r²SCAN+rVV10 relaxation, with the learned potential PET-MAD choosing the steps, 4 runs (121 to 158 atoms): 133 to 700 s each on 16 vCPUs (AMD EPYC, Intel Xeon).", "r²SCAN+rVV10 single point, with a search for lower electronic states, 2 runs (121 to 158 atoms): 1,203 to 2,292 s each on 16 vCPUs (AMD EPYC, Intel Xeon).", "r²SCAN+rVV10 single point, with a search for lower electronic states, 7 runs (127 to 164 atoms): 312 to 1,624 s each on 32 vCPUs (AMD EPYC, Intel Xeon).", "r²SCAN+rVV10 search for a saddle in the DFT code, with the learned potential PET-MAD choosing the steps, 3 runs (127 to 164 atoms): 487 to 1,931 s each on 32 vCPUs (AMD EPYC, Intel Xeon).", "rev-vdW-DF2 single point, with a search for lower electronic states, 4 runs (121 to 164 atoms): 559 to 1,154 s each on 16 vCPUs (AMD EPYC, Intel Xeon).", "optB88-vdW single point, with a search for lower electronic states, 4 runs (121 to 164 atoms): 683 to 1,255 s each on 16 vCPUs (Intel Xeon).", "rev-vdW-DF2 single point of a molecule in the DFT code, with a search for lower electronic states (6 atoms): 35 s on 8 vCPUs (AMD EPYC).", "optB88-vdW single point of a molecule in the DFT code, with a search for lower electronic states (6 atoms): 36 s on 8 vCPUs (AMD EPYC).", "rev-vdW-DF2 single point, with a search for lower electronic states, 5 runs (127 to 164 atoms): 340 to 1,284 s each on 32 vCPUs (AMD EPYC, Intel Xeon).", "optB88-vdW single point, with a search for lower electronic states, 5 runs (127 to 164 atoms): 298 to 1,211 s each on 32 vCPUs (AMD EPYC, Intel Xeon)."]}